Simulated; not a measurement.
{"material": "amorphous SiO₂/largely crystalline HfO₂ with an oxide layer of 50% Dy and 50% Hg", "family": "dipole layers between amorphous silica and largely crystalline hafnia", "design": {"dopant": "Hg", "codopant": "Dy", "share": 50}, "added_cations_1e14_per_cm2": {"Dy": 3.63, "Hg": 3.63}, "method": "Learned potentials made this structure. NEP89 quenched the two films, and PET-MAD relaxed them, and then, with every mass set to 25 u, melted the middle of the stack at 5000 K, held it at 3200 K for 4.5 ps, cooled it to 1400 K in 9 ps and then to 100 K, and relaxed it. r²SCAN in our DFT code at 500 eV (PAW, Γ point, dipole correction) then relaxed it for up to 12 steps, towards 0.12 eV/Å. Atoms tagged 0 stayed where the potentials put them, and those tagged 2 moved as one body. The undoped stacks' and crystalline oxides' values were calculated beforehand in our DFT code, with the same PAW files. A threshold shift is the vacuum step of a blank, which is the same stack with a layer of HfO₂, less this stack's. The learned potential is poor for open 4f shells, so it melted Y in place of Dy, and only the DFT relaxation tells the two apart. There Dy is trivalent, with its 4f electrons held in the core, so their levels are left out of the gap.", "check_against_measurements": "This method missed its check: for six elements, differences between mean shifts were 0.32 V off, where 0.25 was allowed and predicting no change gives 0.44. That supports a large change's direction, and not its size. The other quantities are unchecked. Measured with Dy alone, in other stacks: about −0.25 V from a 1 nm cap, of which an unknown share reached the interface (Van Elshocht et al., Journal of Vacuum Science and Technology B 27, 209, 2009). No measured shift was compared for Hg.", "limits": "There is no silicon channel, gate metal or fixed charge, and the layer was put at the interface by hand. The potentials have no explicit long-range electrostatics. PET-MAD's energies favour large dipoles more than r²SCAN's do, so it probably exaggerates differences between layers. The slab's free faces can set its gap. The melt's height is fixed by an assumed volume for each oxide, which the added thickness mostly repeats.", "note": "This is one small glass. Its step scatters from glass to glass by 0.6 to 1.2 V, depending on the layer, so only the mean of many is a prediction. A state's shares are as our DFT code divides it among the atoms, and another division would give other shares.", "caution": "Some of these results are doubtful; see the notes after them.", "zero_of_the_shifts": "The blank only adds HfO₂ to HfO₂, which should shift nothing, yet its vacuum step lies 0.26 ± 0.05 V from that of the stack with no layer, for an unknown cause. So the zero of these shifts is unsure by about that much, and those from the blank were mostly more negative than the measured ones.", "left_out_of_the_mean_because": "the gap was under 0.2 eV", "r2SCAN": {"vacuum_step_hafnia_less_silica_eV": 0.483, "slab_gap_eV": 0.036, "highest_filled_state_shares": {"O": 0.92, "Si": 0.01, "Hf": 0.02, "Dy": 0.01, "Hg": 0.04}, "lowest_empty_state_shares": {"O": 0.55, "Si": 0.03, "Hf": 0.0, "Dy": 0.0, "Hg": 0.41}, "threshold_shift_V": -2.033, "largest_force_left_eV_per_angstrom": 0.32, "dopants": {"Dy": {"effective_coordination_number": 5.73, "oxygen_bond_angstrom": 2.282, "share_of_its_oxygens_on_Si": 0.57, "share_of_its_oxygens_on_Hf": 0.57}, "Hg": {"effective_coordination_number": 2.33, "oxygen_bond_angstrom": 2.116, "share_of_its_oxygens_on_Si": 0.75, "share_of_its_oxygens_on_Hf": 0.12}}, "Si_O_Si_bridges": 37, "oxygens_on_one_Si": 21, "O_O_bonds": 0}, "structure_from_the_learned_potentials": {"cell_angstrom": [10.5, 10.5, 29.0], "elements": "O O Si O O O O O O O Si O O O Si Si O O Si Si O O Si Si O O Si O Si Si O Si Si Si Si Si O Si Si O Si O Si O O O O O Si O O O O O O Si O O O O O O O Si O O Si O O O O O Hf O O Hf O O O O O Hf Hf Hf O Hf O O O O Hf O O O Hf O O Hf Hf O O O O O O O Hf O O O Hf Hf Hf O O O O O O O O Hf O O O Hf Hf Hf O Hf O Hf O O Hf O O O O Hf Hf Hf O O O Dy O Hg O O O O O Dy Hg Hg Dy O Hg O Dy O", "tags": "010111010010110100001001011111000111000000000101000011110111110111111000211212212211112222212211112211211212211121122121221121121222211211221221111111111111111111", "positions_angstrom": [[8.918, 8.432, 8.303], [8.67, 8.016, 20.119], [9.775, 1.052, 7.069], [7.686, 9.828, 10.046], [7.654, 7.262, 10.452], [10.036, 7.668, 14.986], [4.837, 8.443, 7.901], [10.15, 5.02, 14.642], [6.283, 1.078, 8.516], [0.777, 1.049, 6.482], [3.122, 9.115, 16.74], [5.702, 6.305, 5.472], [10.081, 8.396, 10.457], [4.781, 6.841, 9.897], [7.134, 6.383, 6.344], [1.015, 1.006, 12.783], [3.78, 4.45, 5.217], [2.109, 9.531, 5.357], [1.842, 8.138, 6.198], [5.511, 2.351, 7.871], [8.423, 4.902, 11.37], [2.535, 3.349, 7.171], [4.111, 5.93, 5.868], [9.473, 4.368, 10.238], [6.579, 3.515, 7.648], [6.368, 5.966, 12.574], [0.36, 1.621, 9.926], [3.48, 9.21, 9.877], [7.729, 6.372, 11.837], [8.617, 8.434, 9.875], [4.159, 5.885, 7.492], [8.142, 3.76, 7.37], [2.794, 3.078, 8.74], [7.079, 2.162, 16.31], [1.674, 5.379, 10.644], [10.352, 6.21, 15.697], [8.94, 2.442, 6.77], [2.239, 0.499, 6.055], [9.228, 8.556, 6.712], [8.087, 7.658, 5.943], [5.133, 6.892, 8.335], [8.111, 5.044, 6.345], [3.501, 2.99, 5.906], [4.367, 2.756, 8.94], [4.866, 2.257, 6.397], [10.19, 2.949, 10.548], [2.849, 6.98, 5.549], [2.252, 6.896, 10.543], [3.508, 9.333, 8.23], [3.264, 0.193, 7.336], [6.653, 6.576, 7.887], [2.259, 8.384, 7.767], [3.995, 7.843, 12.273], [0.137, 5.465, 10.077], [1.202, 10.045, 13.541], [8.562, 7.977, 14.269], [0.204, 7.961, 6.255], [2.498, 4.415, 9.59], [7.44, 1.941, 10.813], [1.762, 9.982, 16.593], [8.614, 9.563, 14.231], [0.574, 0.669, 11.203], [8.663, 4.085, 8.881], [7.208, 0.801, 9.812], [7.266, 7.192, 14.881], [8.72, 7.251, 12.78], [3.651, 7.74, 10.733], [1.81, 1.908, 9.256], [1.73, 4.741, 12.113], [9.102, 10.183, 6.46], [2.8, 1.732, 5.124], [9.939, 0.973, 8.689], [10.381, 8.042, 23.449], [3.889, 10.132, 17.885], [3.451, 2.374, 17.882], [6.88, 2.794, 23.452], [5.621, 1.475, 16.278], [1.633, 4.088, 23.823], [3.38, 1.319, 22.062], [5.044, 7.997, 19.887], [10.379, 9.294, 21.866], [3.381, 2.793, 23.45], [7.21, 5.412, 15.975], [10.456, 9.132, 19.706], [10.245, 10.457, 18.072], [8.705, 6.555, 18.687], [8.631, 1.648, 23.876], [3.38, 6.57, 22.064], [6.882, 6.569, 22.063], [8.629, 9.337, 23.824], [8.631, 5.457, 22.351], [8.738, 10.492, 20.236], [10.382, 6.572, 22.06], [1.63, 1.646, 23.874], [1.46, 1.364, 17.872], [8.477, 5.246, 20.266], [5.015, 0.021, 20.201], [10.443, 3.696, 19.794], [3.381, 8.043, 23.451], [5.13, 1.647, 23.875], [7.036, 5.123, 18.053], [6.912, 10.486, 18.39], [10.38, 1.32, 22.063], [1.225, 2.088, 16.062], [10.373, 7.712, 18.273], [5.131, 6.897, 23.876], [6.86, 9.008, 19.742], [6.88, 9.292, 21.867], [10.38, 4.044, 21.869], [1.707, 2.625, 19.686], [5.217, 1.169, 18.341], [8.661, 1.198, 18.569], [6.882, 8.042, 23.451], [1.686, 10.441, 20.041], [8.994, 6.095, 16.648], [5.126, 4.088, 23.824], [8.627, 4.089, 23.826], [10.371, 5.184, 18.553], [6.881, 1.32, 22.064], [5.193, 5.166, 20.18], [8.633, 6.896, 23.876], [5.13, 0.207, 22.351], [1.257, 6.189, 16.456], [1.687, 7.884, 20.017], [3.38, 4.043, 21.866], [3.382, 3.785, 19.709], [6.889, 3.876, 19.711], [1.629, 0.207, 22.348], [7.021, 7.665, 18.22], [5.13, 5.457, 22.351], [5.13, 9.337, 23.824], [8.629, 0.208, 22.351], [6.88, 4.042, 21.868], [3.301, 4.672, 14.443], [3.354, 9.116, 19.747], [1.629, 9.338, 23.822], [1.688, 5.128, 20.277], [8.418, 1.243, 16.338], [3.381, 9.292, 21.866], [10.381, 2.793, 23.452], [1.536, 6.411, 18.506], [1.63, 5.458, 22.351], [1.629, 6.897, 23.876], [3.073, 7.88, 17.903], [7.2, 3.505, 15.421], [5.08, 6.488, 18.278], [7.029, 2.533, 17.986], [0.417, 8.7, 12.224], [10.255, 2.441, 18.198], [8.566, 2.693, 20.027], [2.256, 2.003, 12.894], [10.357, 1.709, 13.678], [5.179, 2.668, 19.762], [10.2, 0.128, 15.354], [3.737, 3.628, 12.312], [6.216, 3.642, 11.723], [4.629, 6.9, 14.189], [3.246, 5.154, 18.26], [3.673, 3.583, 16.134], [3.882, 8.497, 15.485], [1.132, 3.553, 14.254], [5.311, 5.881, 16.097]]}, "structure_after_r2SCAN": {"cell_angstrom": [10.5, 10.5, 29.0], "elements": "O O Si O O O O O O O Si O O O Si Si O O Si Si O O Si Si O O Si O Si Si O Si Si Si Si Si O Si Si O Si O Si O O O O O Si O O O O O O Si O O O O O O O Si O O Si O O O O O Hf O O Hf O O O O O Hf Hf Hf O Hf O O O O Hf O O O Hf O O Hf Hf O O O O O O O Hf O O O Hf Hf Hf O O O O O O O O Hf O O O Hf Hf Hf O Hf O Hf O O Hf O O O O Hf Hf Hf O O O Dy O Hg O O O O O Dy Hg Hg Dy O Hg O Dy O", "tags": "010111010010110100001001011111000111000000000101000011110111110111111000211212212211112222212211112211211212211121122121221121121222211211221221111111111111111111", "positions_angstrom": [[8.918, 8.432, 8.303], [8.598, 8.268, 19.882], [9.775, 1.052, 7.069], [7.7, 9.869, 10.082], [7.644, 7.258, 10.389], [9.985, 7.884, 14.816], [4.837, 8.443, 7.901], [10.047, 5.216, 14.387], [6.283, 1.078, 8.516], [0.777, 1.049, 6.482], [3.055, 9.461, 16.621], [5.702, 6.305, 5.472], [10.067, 8.373, 10.492], [4.799, 6.848, 9.899], [7.134, 6.383, 6.344], [1.024, 1.074, 12.712], [3.78, 4.45, 5.217], [2.109, 9.531, 5.357], [1.842, 8.138, 6.198], [5.511, 2.351, 7.871], [8.66, 4.976, 11.33], [2.535, 3.349, 7.171], [4.111, 5.93, 5.868], [9.603, 4.408, 10.139], [6.579, 3.515, 7.648], [6.544, 5.744, 12.509], [0.372, 1.616, 9.89], [3.5, 9.255, 9.866], [7.862, 6.368, 11.746], [8.627, 8.453, 9.869], [4.159, 5.885, 7.492], [8.142, 3.76, 7.37], [2.794, 3.078, 8.74], [6.945, 2.391, 16.119], [1.72, 5.426, 10.588], [10.255, 6.384, 15.469], [8.94, 2.442, 6.77], [2.239, 0.499, 6.055], [9.228, 8.556, 6.712], [8.087, 7.658, 5.943], [5.133, 6.892, 8.335], [8.111, 5.044, 6.345], [3.501, 2.99, 5.906], [4.367, 2.756, 8.94], [4.866, 2.257, 6.397], [10.213, 2.958, 10.498], [2.849, 6.98, 5.549], [2.315, 6.94, 10.578], [3.508, 9.333, 8.23], [3.264, 0.193, 7.336], [6.653, 6.576, 7.887], [2.259, 8.384, 7.767], [4.17, 8.016, 12.199], [0.259, 5.474, 9.83], [1.198, 10.158, 13.53], [8.539, 8.249, 14.108], [0.204, 7.961, 6.255], [2.604, 4.418, 9.622], [6.979, 1.834, 11.028], [1.668, 10.253, 16.468], [8.61, 9.82, 13.99], [0.573, 0.663, 11.158], [8.663, 4.085, 8.881], [7.016, 0.765, 9.919], [7.173, 7.564, 14.703], [8.663, 7.375, 12.693], [3.703, 7.798, 10.714], [1.823, 1.907, 9.237], [1.634, 4.786, 12.043], [9.102, 10.183, 6.46], [2.8, 1.732, 5.124], [9.939, 0.973, 8.689], [10.301, 8.352, 23.234], [3.809, 10.403, 17.772], [3.334, 2.546, 17.812], [6.801, 3.104, 23.237], [5.488, 1.696, 16.089], [1.554, 4.398, 23.608], [3.301, 1.629, 21.847], [4.956, 8.262, 19.655], [10.299, 9.604, 21.651], [3.301, 3.103, 23.235], [7.057, 5.635, 15.779], [10.355, 9.378, 19.481], [10.106, 10.71, 17.83], [8.625, 6.825, 18.442], [8.551, 1.959, 23.661], [3.301, 6.88, 21.849], [6.802, 6.879, 21.848], [8.549, 9.648, 23.609], [8.551, 5.767, 22.136], [8.66, 10.757, 20.012], [10.302, 6.882, 21.845], [1.55, 1.957, 23.659], [1.34, 1.588, 17.883], [8.394, 5.525, 20.015], [4.954, 0.293, 20.005], [10.32, 4.005, 19.606], [3.301, 8.353, 23.236], [5.05, 1.957, 23.66], [6.884, 5.367, 17.78], [6.827, 10.74, 18.186], [10.3, 1.63, 21.848], [1.078, 2.257, 15.941], [10.294, 7.967, 18.02], [5.052, 7.207, 23.661], [6.788, 9.26, 19.54], [6.8, 9.603, 21.652], [10.3, 4.354, 21.654], [1.593, 2.926, 19.555], [5.143, 1.423, 18.247], [8.545, 1.468, 18.38], [6.802, 8.352, 23.236], [1.587, 10.743, 19.717], [8.871, 6.297, 16.38], [5.047, 4.398, 23.609], [8.547, 4.399, 23.611], [10.28, 5.445, 18.303], [6.801, 1.63, 21.849], [5.105, 5.459, 19.946], [8.553, 7.207, 23.661], [5.051, 0.517, 22.136], [1.166, 6.328, 16.207], [1.606, 8.165, 19.769], [3.301, 4.353, 21.651], [3.289, 4.08, 19.535], [6.788, 4.166, 19.526], [1.55, 0.517, 22.133], [6.936, 7.923, 17.99], [5.051, 5.767, 22.136], [5.05, 9.647, 23.609], [8.549, 0.518, 22.136], [6.8, 4.352, 21.653], [3.217, 4.438, 14.278], [3.278, 9.353, 19.579], [1.549, 9.648, 23.607], [1.601, 5.437, 20.038], [8.31, 1.517, 16.124], [3.301, 9.602, 21.652], [10.301, 3.103, 23.237], [1.46, 6.65, 18.266], [1.55, 5.768, 22.136], [1.55, 7.207, 23.661], [3.007, 8.122, 17.627], [7.016, 3.733, 15.192], [4.976, 6.74, 18.073], [6.905, 2.792, 17.773], [0.459, 8.776, 12.229], [10.171, 2.697, 18.034], [8.453, 2.968, 19.812], [2.281, 2.053, 12.769], [10.351, 1.852, 13.515], [5.098, 2.955, 19.604], [10.162, 0.365, 15.324], [3.713, 3.67, 12.311], [6.445, 3.682, 11.948], [4.958, 7.713, 14.212], [3.169, 5.385, 18.026], [3.634, 3.466, 15.978], [3.921, 9.103, 15.343], [1.006, 3.686, 14.154], [5.192, 6.242, 15.797]]}, "notes_on_the_results": {"known_limit": "Where our DFT code holds a lanthanide's 4f shell in the core, it uses pslibrary's PAW files with an added f projector. That projector was set by agreement with VASP, so a repeat in VASP isn't wholly independent. "}, "run_times": ["melt and quench of 2 cells with the learned potential PET-MAD, 64 runs (162 atoms): 2,277 to 5,205 s each on 4 vCPUs (AMD EPYC, Intel Xeon).", "r²SCAN relaxation in our DFT code, 122 runs (162 atoms): 187 to 1,549 s each on 16 vCPUs (AMD EPYC, Intel Xeon).", "HSE06 single point in our DFT code, 3 runs (162 atoms): 560 to 1,473 s each on 16 vCPUs (AMD EPYC, Intel Xeon)."]}